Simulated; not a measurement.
{"title": "GeH₄(g) → GeH₃* + H*, at an adatom and the nearest rest atom (bare Al and bare Al) on AlN(0001)-2×2 with Al adatoms", "sort": "dissociative adsorption", "process": "epitaxy on AlN from the vapour, or its doping, pretreatment or contamination", "equation": "GeH₄(g) → GeH₃* + H*", "surface": "AlN(0001)-2×2 with Al adatoms: the face that ends in Al, with one adatom over a second-layer atom (the T4 site) and one rest atom in each 2×2 unit. It is clean. The site is an adatom and the nearest rest atom (Al and Al), which are bare. In the equation, * marks a group on the surface.", "molecules": ["germane"], "series": [{"series": "dissociative adsorption, as the reaction changes (crystal: AlN; face: (0001)-2×2 with metal adatoms; cover of the other sites: none; at an adatom and the nearest rest atom (bare Al and bare Al))", "what_changes": "the reaction", "here": "GeH₄(g) → GeH₃* + H*"}, {"series": "dissociative adsorption, as the crystal changes (reaction: GeH₄(g) → GeH₃* + H*; face: (0001)-2×2 with metal adatoms; cover of the other sites: none; site: an adatom and the nearest rest atom)", "what_changes": "the crystal", "here": "AlN, at an adatom and the nearest rest atom (bare Al and bare Al)"}, {"series": "dissociative adsorption, as the face changes (reaction: GeH₄(g) → GeH₃* + H*; crystal: AlN; cover of the other sites: none)", "what_changes": "the face", "here": "(0001)-2×2 with metal adatoms, at an adatom and the nearest rest atom (bare Al and bare Al)"}], "method": {"slab": "The slab has 8 atomic layers, and was built at the bulk's r²SCAN+rVV10 lattice constants. Its lowest two layers are held, as is the underside's ending of H on three dangling bonds in four and BF₃ on the fourth. The top's reconstruction and cover were chosen, and weren't tested against others. For this record DFT relaxed all but the 45 held atoms of the slab's 120 (Al₅₁B₃N₄₈H₉F₉), in a periodic cell of 10.75 by 10.75 Å at 120° (1.00 nm²) that is 30 Å high.", "dft": "Plane-wave PAW DFT in our DFT code, with a cutoff of 570 eV (around which the plane waves fade out), a 2×2 mesh of k-points shifted from Γ by 0.5 and 0.5 of a step, Gaussian smearing of 0.02 eV and a dipole correction. Each gas is one molecule in a box, at the same cutoff. Structures were converged on r²SCAN+rVV10's own forces, to 0.03 eV/Å unless a doubt says otherwise, by our optimiser, in which a learned potential only chooses the next point. Each energy is then a single point with a search for lower electronic states, magnetic ones included. The values in HSE06-D3(BJ), rev-vdW-DF2, RPBE and ωB97M-V are such single points on r²SCAN+rVV10's structures, and not those methods' own minima or saddles. RPBE has no dispersion term, so can put a state that dispersion binds, as it does a large adsorbed molecule, far too high.", "search": "Paths were searched with the potential PET-MAD (PET-MAD-S 1.6, learned from r²SCAN without spin), with D3(BJ) added. From 2 choices of reacting atoms it relaxed 96 poses with the bonds half made, tried to climb from 3 of them to saddles, and drove the bonds from 10 other starts, and found 7 paths, repeats included. The choices were of these sorts: GeH₃ goes to the Al adatom and H to the Al rest atom; GeH₃ goes to the Al rest atom and H to the Al adatom. One of the lowest paths was then tried in DFT. Each saddle has a negative curvature in DFT, and was followed down on both sides. A lower path, or another reaction altogether, may exist. Any barrier between the gas and the path's start wasn't searched for in DFT.", "zero_point_terms": "They are harmonic, from the vibrations of 13 atoms at and around the reacting bonds, with all the others held. Each is for r²SCAN+rVV10's own states, and needn't suit a method whose value is between others.", "warnings": "The optimiser's points go through the program's interface for dynamics, which can warn of a trajectory's energy whenever the search jumps to an unrelated structure. A real change of electronic state at a given structure shows against its single point, and is then listed as a doubt."}, "known_errors": ["This sort of step missed our check against measurements. Against 3 measured activation energies of hydrides' and HCl's sticking on Si(001) and Ge(001), with zero-point terms added and the lowest of our mechanisms for each, r²SCAN+rVV10 was off by 0.33 eV on average (98% of their mean size), and too low in each. On the same structures the error was 0.26 eV (77%) in HSE06-D3(BJ), 0.21 eV (62%) in rev-vdW-DF2, 0.19 eV (57%) in RPBE. An apparent activation energy of sticking is only a rough measure of the saddle's energy from the gas.", "In 94 random steps of this kind, a second search with two to four times the tries found a path more than 0.1 eV lower, or one with no barrier, in 6, where barriers averaged 1.0 eV. Six slower ones hadn't ended, and neither search can find a mechanism that wasn't among its routes.", "On our structures, mostly of non-metals, VASP's single points repeated 133 of r²SCAN+rVV10's barriers to 0.008 eV on average (1% of their mean size), and 159 reaction energies to 0.012 eV (1%). A finer k-mesh moved such values by under 0.01 eV on average (under 1%), and by 0.17 eV at most.", "Energies are electronic ones, extrapolated to no smearing, with no zero-point, thermal or entropy terms and no spin–orbit coupling. They hold for this slab and coverage, and the slab's size wasn't varied for this case."], "doubts": ["Some of these results are doubtful; see the notes after them."], "reacting_bonds": {"site_and_mechanism": "GeH₃ goes to the Al rest atom and H to the Al adatom", "bonds_to_form": ["Ge121–Al3", "H122–Al119"], "bonds_to_break": ["Ge121–H122"]}, "outcome": "One saddle was found on the path.", "values": [{"quantity": "barrier", "definition": "The energy of the saddle less that of the path's start.", "eV": {"r²SCAN+rVV10": 0.23, "HSE06-D3(BJ)": 0.22, "rev-vdW-DF2": 0.21, "RPBE": 0.18, "ωB97M-V": 0.33}, "agreement": "The slab's 4 methods with dispersion span 0.12 eV, or 52% of r²SCAN+rVV10's value.", "zero_point_term_to_add_eV": {"r²SCAN+rVV10": -0.04}}, {"quantity": "saddle's energy from the gas", "definition": "The energy of the saddle less that of the reactants apart. It's negative where the saddle lies below the gas's level.", "eV": {"r²SCAN+rVV10": -0.29, "HSE06-D3(BJ)": -0.5, "rev-vdW-DF2": -0.25, "RPBE": 0.24, "ωB97M-V": -0.28}, "agreement": "The slab's 4 methods with dispersion agree on the sign, and span 0.25 eV, or 86% of r²SCAN+rVV10's value. RPBE, without dispersion, has the opposite sign to r²SCAN+rVV10.", "zero_point_term_to_add_eV": {"r²SCAN+rVV10": -0.02}}, {"quantity": "reverse barrier, with further reactions", "definition": "The energy of the saddle less that of the path's end. It isn't that of the equation as written, since other bonds have changed too (in the path's end, Al3–H124 and Al119–Ge121 formed).", "eV": {"r²SCAN+rVV10": 1.41, "HSE06-D3(BJ)": 1.4, "rev-vdW-DF2": 1.32, "RPBE": 1.31, "ωB97M-V": 1.36}, "agreement": "The slab's 4 methods with dispersion span 0.09 eV, or 6% of r²SCAN+rVV10's value.", "zero_point_term_to_add_eV": {"r²SCAN+rVV10": -0.02}}, {"quantity": "largest rise", "definition": "Each method's own largest rise from one state to a later one, between the reactants and the products, among the states that it calculated. In r²SCAN+rVV10 it's from the path's start to the saddle.", "eV": {"r²SCAN+rVV10": 0.23, "HSE06-D3(BJ)": 0.22, "rev-vdW-DF2": 0.21, "RPBE": 0.24, "ωB97M-V": 0.33}, "agreement": "The slab's 4 methods with dispersion span 0.12 eV, or 52% of r²SCAN+rVV10's value.", "zero_point_term_to_add_eV": {"r²SCAN+rVV10": -0.04}}, {"quantity": "adsorption energy", "definition": "The energy of the path's start less that of the reactants apart. It's negative where the gas binds, before it reacts. Only places near the reacting sites were searched.", "eV": {"r²SCAN+rVV10": -0.53, "HSE06-D3(BJ)": -0.72, "rev-vdW-DF2": -0.46, "RPBE": 0.06, "ωB97M-V": -0.61}, "agreement": "The slab's 4 methods with dispersion agree on the sign, and span 0.26 eV, or 49% of r²SCAN+rVV10's value. RPBE, without dispersion, has the opposite sign to r²SCAN+rVV10.", "zero_point_term_to_add_eV": {"r²SCAN+rVV10": 0.03}}, {"quantity": "reaction energy, with further reactions", "definition": "The energy of the path's end less that of the reactants apart. It's negative where the step releases energy. The product is the minimum in which this path ends, and may not be the lowest. It isn't that of the equation as written, since other bonds have changed too (in the path's end, Al3–H124 and Al119–Ge121 formed).", "eV": {"r²SCAN+rVV10": -1.71, "HSE06-D3(BJ)": -1.89, "rev-vdW-DF2": -1.57, "RPBE": -1.07, "ωB97M-V": -1.64}, "agreement": "The slab's 4 methods with dispersion agree on the sign, and span 0.32 eV, or 19% of r²SCAN+rVV10's value. RPBE, without dispersion, has the same sign as r²SCAN+rVV10.", "zero_point_term_to_add_eV": {"r²SCAN+rVV10": 0.0}}], "rate_constants": {"about": "log₁₀ of rates in s⁻¹ over one saddle at one site, by harmonic transition-state theory. Each takes its method's energies, and r²SCAN+rVV10's quantum vibrations of the atoms that the zero-point terms cover, with those under 50 cm⁻¹ raised to that. The spread is that of the methods with dispersion. It isn't the whole error, since tunnelling, other paths, anharmonic motion and the other atoms' entropy are left out. None is given where a barrier is too low for the theory, or from a molecule that the method binds by under 3kT. They haven't been checked against measurements, and aren't rates of growth or etching.", "tables": [{"of": "From the gas over the saddle. It's for a free site and an ideal gas at 1 Torr, and holds while adsorbed molecules mostly desorb again. None is given where they would mostly fill the site.", "rates": [{"celsius": 1100, "log10_per_second": {"r²SCAN+rVV10": 4.0, "HSE06-D3(BJ)": null, "rev-vdW-DF2": 3.9, "RPBE": 2.1, "ωB97M-V": 4.0}}, {"celsius": 1350, "log10_per_second": {"r²SCAN+rVV10": 4.0, "HSE06-D3(BJ)": null, "rev-vdW-DF2": 3.8, "RPBE": 2.3, "ωB97M-V": 3.9}}, {"celsius": 1600, "log10_per_second": {"r²SCAN+rVV10": 4.0, "HSE06-D3(BJ)": null, "rev-vdW-DF2": 3.8, "RPBE": 2.5, "ωB97M-V": 3.9}}]}, {"of": "From the path's start over the saddle. The molecule can desorb instead, so this doesn't rank gases by how readily they react.", "rates": [{"celsius": 1100, "log10_per_second": {"r²SCAN+rVV10": 11.5, "HSE06-D3(BJ)": 11.5, "rev-vdW-DF2": 11.6, "RPBE": null, "ωB97M-V": 11.1}, "spread_in_decades": 0.5}, {"celsius": 1350, "log10_per_second": {"r²SCAN+rVV10": 11.6, "HSE06-D3(BJ)": 11.7, "rev-vdW-DF2": 11.7, "RPBE": null, "ωB97M-V": 11.3}, "spread_in_decades": 0.4}, {"celsius": 1600, "log10_per_second": {"r²SCAN+rVV10": 11.7, "HSE06-D3(BJ)": 11.7, "rev-vdW-DF2": null, "RPBE": null, "ωB97M-V": 11.4}}]}]}, "states": {"about": "All of these are r²SCAN+rVV10's, unless a key names another method. An atom's number is its place in the cell, and a bonded neighbour is any atom within about 1.3 times the sum of the covalent radii, which at a saddle can be a mere contact. Energies count from the surface before the step, with any arriving gas far away. An imaginary wavenumber is from DFT's curvature along a direction that the optimiser's model gave, so its size is a lower limit. Stiff vibrations are the harmonic ones above 1300 cm⁻¹, of the atoms around the reacting bonds alone. Bader's charges are left out where their basins were doubtful, and on a slab with covalent bonds between like atoms, where their signs can mislead. Löwdin's are on another scale, and are too positive by the electrons that their orbitals miss, as their mean shows. A slab's gap and edges are those of the whole thin slab at its k-points, surface states and underside included, so they aren't the material's own. Those points omit Γ, so they can overstate even the slab's gap, and serve only to compare states. Where a molecule has no bound empty level, its LUMO is a state of its box. The dipole is the whole cell's, and is positive where its positive end is on top.", "in_order": [{"state": "the surface before the step", "is": "a minimum", "bonded_neighbours_Å": {"Al3": "N17 1.86, N13 1.86, N15 1.86", "Al119": "Al4 2.53, Al6 2.53, Al1 2.53"}, "loewdin_charges_e": {"Al3": 1.2, "Al119": -0.07, "mean of all atoms": 0.03}, "gap_eV": {"r²SCAN+rVV10": 1.52, "HSE06-D3(BJ)": 1.89}, "band_edges_from_the_vacuum_eV": {"r²SCAN+rVV10": {"highest_filled": -4.49, "lowest_empty": -2.97}, "HSE06-D3(BJ)": {"highest_filled": -4.64, "lowest_empty": -2.75}}, "dipole_e_Å": 0.71}, {"state": "the arriving gas", "is": "a molecule of GeH₄", "lengths_Å": {"Ge121–H122": 1.52}, "stiff_vibrations_per_cm": [2165, 2175, 2175, 2176], "bonded_neighbours_Å": {"Ge121": "H122 1.52, H124 1.52, H125 1.52, H123 1.52", "H122": "Ge121 1.52"}, "bader_charges_e": {"Ge121": 1.32, "H122": -0.33}, "loewdin_charges_e": {"Ge121": 0.39, "H122": -0.04, "mean of all atoms": 0.04}, "homo_lumo_gap_eV": {"r²SCAN+rVV10": 8.5, "HSE06-D3(BJ)": 8.66}}, {"state": "the path's start", "is": "a minimum", "energy_eV": -0.53, "lengths_Å": {"Ge121–Al3": 3.36, "H122–Al119": 3.54, "Ge121–H122": 1.52}, "stiff_vibrations_per_cm": [2143, 2161, 2179, 2184], "bonded_neighbours_Å": {"Al3": "H124 1.81, N17 1.87, N13 1.87, N15 1.87", "Al119": "Al4 2.51, Al1 2.54, Al6 2.54", "Ge121": "H123 1.52, H125 1.52, H122 1.52, H124 1.56", "H122": "Ge121 1.52"}, "loewdin_charges_e": {"Al3": 1.12, "Al119": -0.12, "Ge121": 0.51, "H122": -0.02, "mean of all atoms": 0.03}, "gap_eV": {"r²SCAN+rVV10": 1.45, "HSE06-D3(BJ)": 1.85}, "dipole_e_Å": 0.94, "other_bonds_since_the_reactants": "Al3–H124 formed"}, {"state": "the saddle", "is": "a saddle", "energy_eV": -0.29, "lengths_Å": {"Ge121–Al3": 3.36, "H122–Al119": 2.21, "Ge121–H122": 1.56}, "angles_deg": {"H122–Ge121–Al3": 117, "Ge121–H122–Al119": 107}, "imaginary_wavenumber_per_cm": 187, "stiff_vibrations_per_cm": [1789, 1864, 2076, 2187], "bonded_neighbours_Å": {"Al3": "H124 1.85, N17 1.87, N13 1.87, N15 1.87", "Al119": "Al1 2.51, Al6 2.54, Al4 2.58, Ge121 3.06", "Ge121": "H123 1.51, H125 1.54, H122 1.56, H124 1.59, Al119 3.06", "H122": "Ge121 1.56"}, "loewdin_charges_e": {"Al3": 1.11, "Al119": -0.15, "Ge121": 0.56, "H122": -0.06, "mean of all atoms": 0.03}, "gap_eV": {"r²SCAN+rVV10": 1.4, "HSE06-D3(BJ)": 1.78}, "dipole_e_Å": 0.89, "other_bonds_since_the_reactants": "Al3–H124 formed"}, {"state": "the path's end", "is": "a minimum", "energy_eV": -1.71, "lengths_Å": {"Ge121–Al3": 2.96, "H122–Al119": 1.61, "Ge121–H122": 2.47}, "stiff_vibrations_per_cm": [1782, 1819, 2067, 2077], "bonded_neighbours_Å": {"Al3": "H124 1.71, N15 1.88, N13 1.89, N17 1.89, Ge121 2.96", "Al119": "H122 1.61, Ge121 2.52, Al4 2.55, Al1 2.79, Al6 2.85", "Ge121": "H125 1.54, H123 1.54, H124 1.66, Al119 2.52, Al3 2.96", "H122": "Al119 1.61"}, "loewdin_charges_e": {"Al3": 1.06, "Al119": -0.04, "Ge121": 0.32, "H122": -0.13, "mean of all atoms": 0.03}, "gap_eV": {"r²SCAN+rVV10": 1.56, "HSE06-D3(BJ)": 1.93}, "dipole_e_Å": 0.59, "other_bonds_since_the_reactants": "Al3–H124 and Al119–Ge121 formed"}]}, "structures": {"about": "Positions in Å of the reacting groups and the atoms that hold them, with the vacuum along +z. The slab is periodic in its plane, so two bonded atoms may be printed a cell apart. The minima and saddles are r²SCAN+rVV10's.", "the path's start": "Al1 3.60 0.03 16.16; Al3 0.90 1.55 15.99; Al4 6.26 1.55 16.14; Al6 3.61 3.08 16.16; N13 1.80 -0.01 15.51; N15 -0.91 1.55 15.51; N17 1.80 3.11 15.51; Al119 4.54 1.55 17.97; Ge121 0.94 1.62 19.35; H122 1.73 0.39 19.78; H123 1.63 2.93 19.66; H124 0.89 1.53 17.80; H125 -0.52 1.58 19.78", "the saddle": "Al1 3.60 0.04 16.15; Al3 0.88 1.55 16.02; Al4 6.23 1.56 16.13; Al6 3.60 3.04 16.17; N13 1.80 0.00 15.50; N15 -0.92 1.55 15.51; N17 1.79 3.11 15.52; Al119 4.46 1.51 18.00; Ge121 1.70 1.89 19.26; H122 3.07 1.29 19.71; H123 1.68 3.40 19.36; H124 1.07 1.47 17.86; H125 0.65 1.20 20.14", "the path's end": "Al1 3.66 0.03 16.14; Al3 0.90 1.55 16.05; Al4 6.16 1.56 16.10; Al6 3.66 3.06 16.13; N13 1.83 -0.01 15.53; N15 -0.91 1.55 15.51; N17 1.83 3.11 15.53; Al119 4.78 1.50 18.24; Ge121 2.30 1.61 18.65; H122 4.49 1.54 19.82; H123 1.89 2.86 19.44; H124 0.91 1.57 17.76; H125 1.90 0.38 19.49"}, "notes_on_the_results": {"doubts": ["At the path's end both halves lie nearest to Al119, for the atoms' sizes. So one hasn't wholly moved to its own site, and the way on to there wasn't calculated.", "At the path's end one of a fragment's own H atoms bridges to its site. The equation's product has no such bridge, and the way on to it wasn't calculated.", "By the path's end, Al3–H124 and Al119–Ge121 formed too. The equation doesn't show that, and the energies include it."]}, "run_times": ["relaxations with the learned potential PET-MAD and D3(BJ) (120 atoms): 37 s on 8 vCPUs (AMD EPYC).", "search for the step's paths with the learned potential PET-MAD and D3(BJ) (125 atoms): 5,213 s on 16 vCPUs (AMD EPYC).", "r²SCAN+rVV10 relaxation in our DFT code, with the learned potential PET-MAD choosing the steps, 7 runs (120 to 125 atoms): 101 to 427 s each on 16 vCPUs (AMD EPYC, Intel Xeon).", "r²SCAN+rVV10 single point in our DFT code, with a search for lower electronic states, 10 runs (120 to 125 atoms): 155 to 402 s each on 16 vCPUs (AMD EPYC, Intel Xeon, Intel Xeon 6975P-C).", "r²SCAN+rVV10 relaxation of a molecule in our DFT code, with the learned potential PET-MAD choosing the steps (5 atoms): 16 s on 8 vCPUs (AMD EPYC).", "r²SCAN+rVV10 single point of a molecule in our DFT code, with a search for lower electronic states (5 atoms): 28 s on 8 vCPUs (AMD EPYC).", "r²SCAN+rVV10 search for saddles and their ends in our DFT code, with the learned potential PET-MAD choosing the steps (125 atoms): 807 s on 16 vCPUs (Intel Xeon).", "rev-vdW-DF2 single point of a molecule in our DFT code, with a search for lower electronic states (5 atoms): 17 s on 8 vCPUs (AMD EPYC).", "RPBE single point of a molecule in our DFT code, with a search for lower electronic states (5 atoms): 10 s on 8 vCPUs (AMD EPYC).", "HSE06-D3(BJ) single point of a molecule in our DFT code, with a search for lower electronic states (5 atoms): 20 s on 8 vCPUs (AMD EPYC).", "ωB97M-V single point of a molecule in our DFT code, with a search for lower electronic states (5 atoms): 43 s on 8 vCPUs (AMD EPYC).", "rev-vdW-DF2 single point in our DFT code, with a search for lower electronic states (120 atoms): 135 s on 16 vCPUs (Intel Xeon).", "RPBE single point in our DFT code, with a search for lower electronic states (120 atoms): 64 s on 16 vCPUs (AMD EPYC).", "HSE06-D3(BJ) single point in our DFT code, with a search for lower electronic states (120 atoms): 19 s on one H100.", "ωB97M-V single point in our DFT code, with a search for lower electronic states (120 atoms): 53 s on one H100.", "rev-vdW-DF2 single points on 3 structures in our DFT code, with a search for lower electronic states (125 atoms): 203 s on 16 vCPUs (AMD EPYC).", "RPBE single points on 3 structures in our DFT code, with a search for lower electronic states (125 atoms): 301 s on 16 vCPUs (AMD EPYC).", "HSE06-D3(BJ) single points on 3 structures in our DFT code, with a search for lower electronic states (125 atoms): 62 s on one H100.", "ωB97M-V single points on 3 structures in our DFT code, with a search for lower electronic states (125 atoms): 190 s on one H100.", "r²SCAN+rVV10 force constants by finite differences in our DFT code, 4 runs (120 to 125 atoms): 1,160 to 1,912 s each on 16 vCPUs (AMD EPYC, Intel Xeon).", "r²SCAN+rVV10 force constants by finite differences in our DFT code (5 atoms): 72 s on 8 vCPUs (AMD EPYC).", "search for the lowest product with the learned potential PET-MAD and D3(BJ) (125 atoms): 452 s on 16 vCPUs (AMD EPYC)."]}